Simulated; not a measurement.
{"formula": "VO(AsO4)", "space_group": "Pna2_1", "property": "spin–orbit splittings at the band edges", "method": {"name": "r²SCAN with spin–orbit coupling", "program": "dft", "known_error": "In our tests on 11 semiconductors with no atom heavier than tellurium, r²SCAN's split-off energies were typically 5% under the measured ones (in Carrier and Wei, arXiv:cond-mat/0403409), while its gaps are usually too narrow, and its spin splittings have had only one test against measurement (Sakano et al., arXiv:1205.3005)."}, "notes": ["The bands, and so the gap, were made self-consistent with spin–orbit coupling, with no atom moved.", "Coordinates of k are in the reciprocal axes of the conventional cell.", "The remaining notes are on the crystal's structure and ground state.", "The crystal lies 66 meV per atom above another structure of this formula, one built by analogy with a form of VPO₅, in space group Cc.", "In our tests on thirteen oxides of pentavalent V, the gap in r²SCAN was from 13% narrower than the measured one to 30% wider, and more often wider."], "caution": "The crystal's structure or ground state is in some doubt; see the notes after the results.", "values": {"r²SCAN_gap_without_the_coupling_eV": 2.13, "r²SCAN_gap_with_the_coupling_eV": 2.13, "valence_top_at": "near k = (0, 0.33, 0)", "conduction_bottom_at": "Γ", "valence_spin_splitting_meV": 1, "conduction_spin_splitting_meV": 0, "conduction_spin_splitting_coefficient_α_eV_Å": "under 0.05"}, "structure": {"cell": {"a": 11.107, "b": 6.471, "c": 5.259}, "sites": [["V", "4a", 0.0592, 0.1643, 0], ["As", "4a", 0.154, 0.4704, 0.4456], ["O", "4a", 0.0147, 0.0412, 0.2507], ["O", "4a", 0.0925, 0.7066, 0.4628], ["O", "4a", 0.102, 0.3, 0.6485], ["O", "4a", 0.1315, 0.3852, 0.138], ["O", "4a", 0.1962, 1.0016, 0.962]], "relaxed_in": "r²SCAN", "starting_structure": "a calculated one from the Alexandria database"}, "ground_state": {"method": "r²SCAN", "program": "dft", "energy_above_hull_meV_per_atom": 66, "magnetic_order": "none"}, "notes_on_the_results": {"notes": ["Without the coupling, neither edge is a threefold level that lies clear of the other bands, so no split-off energy is given.", "Spins at the valence edge: the band's two branches lie within 1 meV of each other. The edge lies 0.162 Å⁻¹ from the zone-boundary point k = (0, 0.5, 0), where time reversal makes them meet, and 22 meV higher than the band there. That is more than the splitting, so the edge has been moved by something else, and no linear coefficient describes it.", "Spins at the conduction edge: the band's two branches lie within 1 meV of each other. Near Γ they have no splitting that is linear in k, or one with a coefficient under 0.05 eV Å. The fit gives about 0.013, which is too small to be resolved here.", "The remaining notes are on the crystal's structure and ground state.", "Another structure of this formula, a measured one (COD 2229493) in space group P2_1/c, lies 59 meV per atom below the crystal."]}, "run_times": {"this_property": ["r²SCAN+SOC single point with band energies (28 atoms, 24 k-points, with a search for the band edges over many further k-points): 1.8 min on 16 vCPUs (Intel Xeon)."]}}